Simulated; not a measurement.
{"material": "amorphous As₂₇Si₁₀Ge₉Se₅₄", "nominal_atomic_percent": {"As": 27.0, "Ge": 9.0, "Se": 54.0, "Si": 10.0}, "how_its_cells_were_made": "A learned potential (a NEP) cooled 6 melts of about 100 atoms (starting temperature 1200 K) at 0.7 K/ps, under 0.3 GPa, and another, PET-MAD, annealed them. VASP, in r²SCAN+rVV10 without spin, then relaxed each glass's atoms and volume at 0 K. The melts were cooled under a load, which was chosen to bring six trial glasses near their measured densities. So fast a quench leaves more disorder than a real glass has, and the composition may really crystallise or unmix.", "cell": "Number 1 of 6. One cell's values scatter about the glass's.", "atoms_in_the_cell": {"As": 26, "Ge": 9, "Se": 53, "Si": 10}, "structure": {"method": "A learned potential's quench, last relaxed in r²SCAN+rVV10 by our DFT code.", "cubic_cell_side_angstrom": 14.187, "positions_angstrom": {"As": [[11.0, 0.18, 3.07], [11.32, 9.62, 13.85], [10.52, 8.63, 10.24], [4.01, 12.24, 11.31], [2.65, 6.84, 3.76], [4.89, 4.06, 5.5], [2.04, 13.74, 2.53], [3.62, 9.66, 0.99], [8.55, 4.37, 12.16], [1.0, 8.49, 4.79], [0.12, 0.83, 5.22], [0.78, 5.15, 3.73], [13.07, 7.24, 2.0], [10.71, 13.14, 6.52], [5.88, 3.66, 7.77], [3.9, 1.96, 2.34], [4.53, 11.95, 1.58], [1.56, 4.37, 5.98], [10.51, 5.41, 11.03], [13.51, 9.46, 8.02], [13.31, 6.85, 4.47], [1.67, 11.46, 3.77], [3.38, 6.09, 5.98], [12.23, 9.62, 2.01], [3.09, 13.55, 7.1], [12.03, 3.47, 10.98]], "Ge": [[9.2, 10.68, 8.24], [11.44, 6.22, 13.11], [6.61, 0.28, 0.94], [3.72, 13.04, 13.73], [4.62, 0.74, 8.54], [13.32, 0.33, 9.84], [12.51, 13.41, 4.82], [4.62, 8.89, 11.94], [7.92, 5.96, 4.14]], "Se": [[0.16, 1.02, 2.8], [8.86, 2.15, 11.17], [5.73, 7.39, 13.43], [4.77, 12.86, 5.51], [7.23, 5.45, 10.46], [7.4, 10.77, 4.43], [8.39, 7.22, 6.06], [1.17, 13.51, 11.03], [12.5, 4.44, 0.15], [13.6, 12.76, 8.03], [11.4, 3.16, 8.65], [12.05, 7.61, 8.61], [2.66, 9.79, 12.93], [6.92, 3.82, 4.26], [12.7, 11.53, 13.14], [13.6, 11.28, 4.61], [5.94, 10.74, 11.4], [12.86, 8.09, 12.74], [1.79, 6.21, 13.79], [14.01, 4.95, 11.0], [0.72, 1.89, 8.65], [4.53, 3.96, 12.24], [10.22, 8.98, 3.21], [9.31, 14.13, 4.79], [5.91, 0.9, 3.1], [8.39, 8.61, 9.03], [10.74, 11.05, 10.01], [0.04, 5.39, 7.54], [12.84, 2.72, 5.45], [1.35, 8.37, 7.19], [5.44, 14.08, 10.6], [1.49, 2.71, 13.76], [8.47, 1.72, 0.75], [7.38, 12.24, 8.01], [4.28, 4.37, 1.78], [9.61, 7.02, 0.2], [6.68, 1.44, 7.47], [9.18, 13.0, 12.52], [11.75, 0.93, 13.6], [5.32, 9.19, 6.72], [4.8, 1.03, 13.8], [1.39, 10.07, 1.79], [1.44, 13.35, 0.25], [4.1, 7.28, 10.26], [2.96, 11.5, 8.28], [9.95, 5.08, 3.26], [0.43, 9.86, 10.16], [10.51, 10.76, 6.25], [6.84, 12.1, 0.84], [6.35, 7.48, 3.18], [10.41, 12.4, 1.8], [3.48, 2.27, 4.8], [3.81, 3.02, 8.77]], "Si": [[13.43, 3.25, 7.65], [5.34, 5.98, 11.67], [0.99, 11.95, 9.41], [6.86, 8.66, 5.09], [0.29, 4.58, 13.2], [9.51, 0.99, 13.03], [10.72, 6.99, 2.23], [11.09, 12.95, 13.85], [6.2, 11.28, 6.31], [3.1, 4.35, 14.0]]}}, "density": {"method": "The volume that VASP's r²SCAN+rVV10 gave after the learned potential's quench.", "known_error": "It was about 4% under the measured density in 32 chalcogenide glasses and films.", "g_per_cm3": 4.11}, "thermal_conductivity": {"method": "Calculated by the harmonic theory of Allen and Feldman, in r²SCAN+rVV10 without spin, by our plane-wave PAW DFT code. That relaxed the cell's atoms again at its volume, to 0.003 eV/Å, and found its force constants by perturbation theory, at 300 eV and Γ. They were interpolated to 4×4×4 wavevectors, with the long-ranged forces of the Born charges. A mode's diffusivity sums its couplings to the others by the heat flux, and we gave that sum's delta function a Gaussian's standard deviation of 0.45 meV, which is four spacings of the lower half of the modes. The modes have Bose–Einstein statistics, and the structure is frozen at every temperature. Anharmonicity, the long free paths of sound waves, any electrons' heat and a film's interfaces are left out.", "known_error": "It usually reads low, and it failed its check on changes. For about 35 chalcogenide glasses and films at room temperature, it gave a median of about 0.75 of the measured value, and 0.6 to 1.15 for eight in ten. Most bulk selenides read about 0.7, as did Ge₂Sb₂Te₅, the best-measured film, while one laboratory's films and two Te-rich glasses mostly read high. It followed the changes among bulk Ge–Ga–Se glasses, but among like tellurides it did worse than assuming none. Other temperatures are unchecked, and many such glasses soften or crystallise below 600 K.", "at_300_k_w_per_m_k": 0.156, "along_x_y_and_z_at_300_k_w_per_m_k": [0.143, 0.183, 0.144], "by_temperature_w_per_m_k": {"100 K": 0.141, "150 K": 0.149, "200 K": 0.153, "250 K": 0.155, "300 K": 0.156, "400 K": 0.158, "500 K": 0.158, "600 K": 0.159}}, "dielectric_response": {"method": "Perturbation theory in r²SCAN+rVV10 by our DFT code, on one shifted k-point, with the ions' part from the harmonic modes at Γ. One soft mode can dominate that part in a cell.", "known_error": "These weren't checked against measurements, and defect levels in a quenched cell's gap can inflate them. In 99 chalcogenide cells the electronic constant was a median 6% above that of a method in VASP, and the static one 9%.", "electronic_dielectric_constant": 7.21, "static_dielectric_constant": 10.1, "mean_born_charges_e": {"As": 0.98, "Ge": 2.16, "Se": -1.28, "Si": 2.33}}, "run_times": ["r²SCAN+rVV10 relaxation, perturbation theory with a field and Allen–Feldman sums in our DFT code (98 atoms): 894 s on 16 vCPUs (AMD EPYC)."]}